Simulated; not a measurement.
{"formula": "Sr2AuIn7", "space_group": "P-4m2", "property": "optical response and colour of a metal", "method": {"name": "r²SCAN", "program": "dft", "known_error": "In our tests on 21 metals, its reflectance near 633 nm missed the measured one by 4 percentage points in the median, but by 19 to 28 in copper, TiN and AuAl₂, and in an earlier test by 38 in VN."}, "notes": ["The spectrum is that of independent particles, without local fields or spin–orbit coupling. The free electrons' damping isn't calculated, but taken as 0.1 eV. The transitions between bands are smeared by 0.1 eV, and their lifetimes, which would smooth peaks and dips, are left out.", "A reflectance is a flat surface's at normal incidence, and the colour is that of its mirror reflection in daylight. They and ε are means over polarisations. The film is free-standing and has that mean ε, and the sunlight is AM1.5G. The sphere is far smaller than the wavelength, and a value for a range is a mean over photon energy.", "The lowest plasmon is taken as the first energy at which ε₁ rises through zero with an ε₂ under 2, or under 5 if that zero is sharp. The strongest peak of energy loss can lie far higher. Over 8 eV ε₁ often grazes zero, so the plasmon can be many eV wide, and another zero could have counted. Its energy hasn't been tested against measurement."], "caution": "The crystal's structure or ground state is in some doubt; see the notes after the results.", "structure": {"cell": {"a": 4.759, "c": 12.259}, "sites": [["Sr", "2g", 0, 0.5, 0.2358], ["Au", "1a", 0, 0, 0], ["In", "1b", 0.5, 0.5, 0], ["In", "1c", 0.5, 0.5, 0.5], ["In", "1d", 0, 0, 0.5], ["In", "2g", 0, 0.5, 0.6427], ["In", "2g", 0, 0.5, 0.871]], "relaxed_in": "r²SCAN", "starting_structure": "a calculated one from the Alexandria database"}, "values": {"unscreened_plasma_energy_of_free_electrons_eV": 4.43, "least_unscreened_plasma_energy_over_polarisations_eV": 2.31, "polarisation_of_plasmon_and_onset": "across c", "lowest_plasmon_eV": 10.97, "interband_onset_eV": null, "reflectance_percent": {"450 nm": 65, "550 nm": 61, "633 nm": 61, "650 nm": 61}, "permittivity_at_633_nm": {"ε1": -4.7, "ε2": 26}, "interband_ε2": {"0.5 eV": 49, "0.75 eV": 28, "1 eV": 26, "1.25 eV": 25, "1.5 eV": 33, "2 eV": 25, "3 eV": 13, "5 eV": 3.8}, "plasmonic_quality_−ε1/ε2_at_633_nm": 0.18, "colour_CIELAB": {"L*": 82, "a*": 3, "b*": -3, "C*": 4}, "sunlight_absorbed_by_an_opaque_piece_percent": 37, "daylight_through_a_10_nm_film_percent": 19, "width_of_hyperbolic_range_eV": 0.0, "absorption_of_a_small_sphere_in_water_um2_per_um3": {"400 to 700 nm": 12, "700 to 1350 nm": 4.8}, "mean_interband_ε2_from_800_to_2500_nm": 30}, "ground_state": {"method": "r²SCAN", "program": "dft", "energy_above_hull_meV_per_atom": 42, "magnetic_order": "none"}, "notes_on_the_results": {"notes": ["The free electrons' plasma energy is 4.43 eV (5.2 across c and 2.3 along c). The plasmon is given for light polarised across c, where the crystal conducts best. That polarisation's ε₁ first rises through zero at 1.19 eV, but with an ε₂ of 18 that is too damped to count as a plasmon. The lowest zero that is sharp, or has little loss, is the plasmon at 10.97 eV.", "Up to 8 eV, the mean ε₂ of the transitions between bands has a local peak of 34 at 1.6 eV. For light polarised across c, the ε₂ of the transitions between bands is already over 1 at 0.3 eV, the lowest energy that is looked at, so no onset is given. A clear window, in which it stays under 1 just above the plasmon, is looked for only where the plasmon lies under 5 eV.", "The absorption of a small sphere of it in water has no strong, clear peak between 0.5 and 5 eV, but rises to 132 μm² per μm³ by 5 eV. The sphere's plasmon needs ε₁ near −3.5 and a small ε₂.", "From 0.3 eV, the lowest energy that is looked at, to 1.19 eV, ε₁ is negative for one polarisation and positive for another, and that is the widest of several such stretches. But to count as hyperbolic it has to be larger in size than ε₂ in both, and no such range is 0.05 eV wide. Within that stretch it comes nearest at 0.92 eV, where ε is −19 + 22i across c and 17 + 42i along c.", "The remaining notes are on the crystal's structure and ground state.", "The crystal lies 42 meV per atom above another structure of this formula, one built by analogy with a form of Ca₂AuGa₇, in space group P4mm."]}, "run_times": {"this_property": ["r²SCAN single point with independent-particle optics (10 atoms, 256 k-points, 128-point k-mesh for the optics, 152 bands, k·p interpolation between the k-points): 2.5 min on 4 vCPUs (Intel Xeon)."]}}